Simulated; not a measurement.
{"formula": "Cm2O2(SO4)", "space_group": "C2/c", "property": "refractive index and optical absorption", "method": {"name": "r²SCAN by independent particles, moved to HSE06's gap, without excitons, local fields, phonons or spin–orbit coupling", "program": "dft", "known_error": "We have no test on magnets, and in our tests on 54 other crystals with direct gaps over 1.2 eV, it missed the refractive index measured below the gap by 3% on average."}, "notes": ["In a magnet one shift for all transitions is crude, and those within an ion's own shell, which colour many such crystals, are missing. If p, d or f levels of Cm form a band edge, spin–orbit coupling mixes them, which can brighten a weak or forbidden transition, though not one that parity forbids, and can shrink the spread between polarisations. r²SCAN misplaces the f levels of Cm, so the transitions from or to them are unreliable.", "Spin–orbit coupling, which is left out, narrows the band gap by an estimated 0.61 eV, and may move the onsets by as much.", "The onsets share the error of HSE06's gap. We have no test on such magnets, and in our tests on four magnetic dioxides of actinides HSE06 missed the measured gap by 0.3 eV on average.", "Coordinates of k are in the reciprocal axes of the conventional cell.", "The remaining notes are on the crystal's structure and ground state.", "Rough estimates, from structures that learned potentials relaxed, put some other structures of this formula higher, and DFT didn't calculate them.", "Nearly all the compounds of Cm from which the hull is built are copies of like elements' compounds, so a missing competing phase is likelier than usual.", "The gap in r²SCAN is typically 20 to 30% too narrow, by our tests.", "With spin–orbit coupling a gap in r²SCAN is usually too narrow, so it needn't be nearer the real one than the gap without.", "r²SCAN can choose the wrong magnetic order, or give one to a crystal that really has none."], "structure": {"cell": {"a": 13.965, "b": 4.213, "c": 8.183, "beta": 107.29}, "sites": [["Cm", "8f", 0.1684, 0.007, 0.0839], ["S", "4e", 0, 0.4434, 0.25], ["O", "8f", 0.0011, 0.2357, 0.3976], ["O", "8f", 0.0914, 0.3606, 0.7946], ["O", "8f", 0.2464, 0.485, 0.6231]], "relaxed_in": "r²SCAN", "starting_structure": "a guess, made by putting other elements into another crystal's structure, with its cell estimated from like compounds, by learned potentials and a fit to DFT's volumes"}, "values": {"refractive_index_at_long_wavelengths": 1.9, "electronic_permittivity": 3.63, "refractive_index_at_589_nm": 1.93, "refractive_index_at_589_nm_by_polarisation": {"perpendicular to the bc plane": 1.9, "along c": 1.94, "along b": 1.94}, "birefringence_at_long_wavelengths": 0.044, "birefringence_at_589_nm": 0.048, "abbe_number": 59, "onset_of_direct_absorption_at_1_per_μm_eV": 6.18, "onset_above_band_gap_eV": 0.24, "onset_of_direct_absorption_at_10_per_μm_eV": 6.31, "direct_absorption_at_589_nm_per_μm": 0, "efficiency_of_an_ideal_solar_cell_0.5_μm_thick_by_direct_absorption_percent": 0.0}, "ground_state": {"method": "r²SCAN", "program": "dft", "energy_above_hull_meV_per_atom": 0, "magnetic_order": "antiferromagnetic"}, "notes_on_the_results": {"notes": ["Every transition is moved up by 1.97 eV, which makes the least direct gap 6.12 eV, as in HSE06. The band gap in HSE06 is 5.94 eV, and without phonons nothing is absorbed between the two.", "The transition across r²SCAN's least direct gap, at the zone-boundary point k = (0.5, 0.5, 0), is forbidden or nearly so: its Kane energy 2|p|²/m is under 0.01 eV. The first transition at that point whose mean Kane energy is 1 eV or more lies 2.33 eV higher.", "Some polarisation reaches 1 per μm at 6.16 eV, and at 6.30 eV all of them do, a spread of 0.14 eV. The first polarisation lies along c and the last perpendicular to the bc plane, 88° apart.", "Up to 13 eV, the mean ε₂, smoothed by 0.1 eV, has peaks of 2.2 at 6.5 eV, 4.4 at 8.7 eV and 5.5 at 12.0 eV."]}, "run_times": {"this_property": ["HSE06 single point with band energies (18 atoms, 30 k-points, bands at 5 k-points, spin-polarised): 2.1 min on 16 vCPUs (AMD EPYC).", "r²SCAN single point with independent-particle optics, 2 runs (18 atoms, 200 k-points, spin-polarised): 2.1 min (1 k-point for the optics, 79 empty bands) and 9.2 min (100 empty bands, k·p interpolation between the k-points) on 16 vCPUs.", "Together these used 3.6 vCPU-hours."]}}